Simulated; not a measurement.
{"what": "Modifying a surface, as before an etch: added F, on bare AlN(10-10)", "coverage": "4 F atoms in the cell, which is 4.3 per nm², or 2/3 for each (1×1) cell of the unreconstructed face", "series": "The coverage changes, through 2, 4, 6, 8, 12 and 18 in the cell.", "method": "Plane-wave PAW DFT in our DFT code, with a smooth cutoff centred on 570 eV, a Γ-centred 2×2 mesh, a dipole correction, and Gaussian smearing of 0.02 eV, extrapolated to zero. Slabs and gases were relaxed in r²SCAN+rVV10. RPBE, rev-vdW-DF2 and HSE06 are single points on the r²SCAN+rVV10 structures and lattice, and of those only rev-vdW-DF2 has dispersion. The cell keeps the untreated lattice, so a modified layer can be strained. Energies have no zero-point, thermal or spin–orbit terms, and none is a barrier. Each slab's energy had a search for lower electronic states, spin-polarised ones included (a lighter one in HSE06). Each gas is the lowest of a few shapes, in each functional's own lowest spin, which needn't be the measured ground state.", "starting_surface": "Al₄₈N₄₈, over 92.6 Å². The slab was cut from the bulk crystal, with 4 bilayers and a bare, relaxed back. The lowest 2 are held.", "search": "Basin hopping with short anneals, on the learned potentials PET-MAD-XS and PET-MAD-S (1.6), which have no spin, tried 5,889 structures, with the added atoms on the surface, in its bonds and beneath it. From the lowest, 400 more were tried on another learned potential. In at least one round the lowest there didn't count, as part of its layer had come off or stood too high. The lowest structures on like materials, at a neighbouring coverage (after a further search) and with other added elements were also tried here, first on a learned potential. The structure shown was missed by this coverage's own search, and made from the lowest with another element in the added one's place. The surface's own atoms could move, but none was added or lost. A structure didn't count if a molecule had come off, if two like added atoms had bonded, if one lay among the held atoms, or if it stood over 6 Å above the starting top. DFT calculated 12 of them and relaxed 10, with PET-MAD-S choosing the optimiser's steps. DFT ranked them without spin, apart from the few that had a search for lower states, and then tried 6 of the others again with spin. The lowest in this cell needn't be the real surface's form, nor one that it can reach.", "known_errors": "This surface's values haven't been checked against measurements. On elemental metals, r²SCAN+rVV10 overbound 14 measured adatoms by a mean 12% of their bonds (0.41 eV), and RPBE erred by 5%. Against nine measured enthalpies of reactions among main-group gases, the bare electronic energies were off by a mean 2% (0.16 eV) in r²SCAN+rVV10, 8% in RPBE, 5% in rev-vdW-DF2 and 2% in HSE06. Against four of tungsten's fluorides, which also lack spin–orbit coupling, r²SCAN+rVV10 overbound by a mean 7% (0.9 eV). Removal energies haven't been checked against measurements, and aren't etch rates. They can jump by several eV between coverages, with how well the hole heals. Of about 1,600 whose remaining atoms another calculation also reached, a fifth were over 10% lower with the rest in its lowest known form. RPBE's removal energies can be far below the others'. In one test each on Si, TiN and HfO₂, relaxing the slabs in RPBE at its own volume raised them by 1, 5 and 19% (up to 0.65 eV), which closed under a fifth of that difference. A second search, twice as hard and from another seed, ended over 0.05 eV a cell above or below the first in 3 of 78 plain overlayers, and in 33 of 76 rebuilt layers. Those 33 differed by a median 3% of the mean reaction energy (0.04 eV), and four by over 10%. On the same structures and one k-point, VASP differed from our DFT code by a mean 0.7% in both 173 reaction energies (0.01 eV) and 100 removal energies (0.03 eV). Lower structures can still have been missed. A rebuilt layer's shift of levels depends on the structure that its search ended in, which all the methods share. In 76 such layers a second search moved it by a mean 22% (0.24 eV) in r²SCAN+rVV10, and by up to 2 eV, with a change of sign. It moved 78 plain overlayers' shifts by a mean 4%, and seven of those by 0.05 to 0.5 eV.", "lowest_structure_in_r²SCAN+rVV10": "Back bonds broken in the cell: 4. Added atoms that lie beneath a neighbour: 0. New bonds among the surface's own atoms: 3 Al–N and 1 N–N.", "reaction_energies_eV (negative is downhill)": [{"reaction": "1/2 F₂(g) → F(surface)", "mean_from_the_starting_surface": {"r²SCAN+rVV10": -4.37, "RPBE": -3.92, "rev-vdW-DF2": -4.1, "HSE06": -4.22}, "methods_on_its_sign": "they agree", "mean_from_2_to_4_in_the_cell": {"r²SCAN+rVV10": -4.67, "RPBE": -4.32, "rev-vdW-DF2": -4.51, "HSE06": -4.58}}, {"reaction": "F(g) → F(surface)", "mean_from_the_starting_surface": {"r²SCAN+rVV10": -5.24, "RPBE": -4.9, "rev-vdW-DF2": -5.28, "HSE06": -4.99}, "methods_on_its_sign": "they agree"}, {"reaction": "HF(g) → F(surface) + 1/2 H₂(g)", "mean_from_the_starting_surface": {"r²SCAN+rVV10": -1.56, "RPBE": -1.22, "rev-vdW-DF2": -1.39, "HSE06": -1.31}, "methods_on_its_sign": "they agree"}], "taking_off_an_atom": {"about": "The energy to take one atom of the surface into the gas, alone or with ligands from within 5 Å. PET-MAD-S ranked up to 12 unlike atoms that have enough within that reach, mostly with only their own and the nearest others, and DFT relaxed what the easiest of those left behind. That had no further search, so each value is an upper bound on its reaction's energy in this cell. A lone atom was taken from a modified site. Bonds and moves are net changes, since a like atom can drop into the hole. Only these products were tried.", "from_this_surface": [{"leaves_as": "AlF₃(g)", "its_unpaired_electrons_in_r²SCAN+rVV10": 0, "energy_eV": {"r²SCAN+rVV10": 7.73, "RPBE": 6.35, "rev-vdW-DF2": 7.14, "HSE06": 7.23}, "methods_on_the_sign": "they agree", "bonds_cut": {"Al–N": 3, "Al–F": 2}, "its_ligands": "It had 1 of its 3 ligands, and took 2 from other atoms.", "atoms_tried": 8, "largest_move_of_the_rest_Å": 0.72}]}, "the_modified_layer": {"about": "All in r²SCAN+rVV10, as means over each group. For the surface's own atoms, two numbers are the values before and after the modification. Bonds are judged by distance. A back bond joins two of the starting surface's atoms, other than H and terminal groups, and counts as broken once it's 25% longer or another atom has gone into it. ICOHP (more negative for a stronger covalent bond, and not a bond energy) and the bond order ICOBI come from our DFT code's own, still provisional projection, and compare only between bonds of the same elements. Bader's charges are left out where their basins are in doubt. Löwdin's depend on the projection, and show only trends.", "added_atoms": [{"atoms": "3 F, bonded to 1 Al", "height_over_those_Å": 1.53, "Bader_charge_e": -0.89, "Löwdin_charge_e": -0.53, "F–Al": {"length_Å": 1.655, "ICOHP_eV": -7.77, "ICOBI": 0.64}}, {"atoms": "1 F, bonded to 2 Al", "height_over_those_Å": 0.66, "Bader_charge_e": -0.93, "Löwdin_charge_e": -0.43, "F–Al": {"length_Å": 1.794, "ICOHP_eV": -5.28, "ICOBI": 0.39}}], "lowest_and_highest_added_atom_over_the_starting_top_Å": [-0.16, 1.72], "mean_distance_to_the_nearest_like_added_atom_Å": {"F": 3.12}, "the_surface's_atoms": [{"atoms": "5 Al, bonded to 1 F of the added atoms", "rise_Å": 0.19, "Bader_charge_e": [2.46, 2.53], "change_of_Löwdin_charge_e": 0.12, "back_bonds_an_atom": {"before": 3.4, "kept": 2.8, "broken": 0.6, "new": {"N": 0.2}}, "kept_back_bonds": {"to": "N", "length_Å": [1.85, 1.894], "ICOHP_eV": [-5.94, -5.54], "ICOBI": [0.679, 0.603]}}], "broken_back_bonds_in_the_cell": 4, "the_cell's_net_and_summed_absolute_moments_μB": {"after": [-2.0, 2.0]}}, "levels_eV": {"about": "The edges are the highest filled and lowest empty levels on the mesh, from the vacuum over the top face. The whole slab's are often states of its untreated back, so the upper half's take only levels with a third or more of their weight above about the starting slab's middle, and can jump by 1 eV or more as a level crosses that share. They are a thin slab's, which may be surface states, and aren't the bulk's ionisation energy or electron affinity.", "edges": {"r²SCAN+rVV10": {"before": {"whole_slab": [-5.83, -2.68], "upper_half": [-5.83, -2.68]}, "after": {"whole_slab": [-6.64, -4.5], "upper_half": [-6.64, -4.5]}}, "HSE06": {"before": {"whole_slab": [-6.3, -2.43], "upper_half": [-6.3, -2.43]}, "after": {"whole_slab": [-7.34, -4.34], "upper_half": [-7.34, -4.1]}}}, "rise_of_the_vacuum_level_over_the_held_atoms'_potential": {"r²SCAN+rVV10": 1.92, "RPBE": 1.91, "rev-vdW-DF2": 1.85, "HSE06": 2.04}}, "other_structures": {"others_that_r²SCAN+rVV10_relaxed_to_within_0.01_to_0.2_eV_a_cell": 0, "some_with_other_sites_or_bonds (which needn't be the next lowest)": [{"r²SCAN+rVV10_energy_above_this_one_eV_a_cell": 0.41, "added_atoms": "2 F bonded to 1 Al; 2 F bonded to 2 Al. Broken bonds of the surface's own: 6. New ones: 5."}]}, "structure": {"about": "Relaxed in r²SCAN+rVV10, in Cartesian Å, and without its 48 deepest atoms.", "cell": [[10.556, 0.0, 0.0], [-4.685, 8.773, 0.0], [0.0, 0.0, 28.0]], "added": ["F -1.88 7.14 12.58", "F 8.11 1.20 12.55", "F 5.74 5.40 12.51", "F 7.04 3.33 10.70"], "others": ["N -0.25 3.74 11.77", "Al 8.44 0.62 11.04", "Al -2.24 7.55 11.02", "Al 5.55 6.03 10.99", "N -0.76 4.59 10.95", "Al 0.57 2.22 10.90", "N 4.46 1.68 10.85", "N 2.02 6.01 10.85", "N 1.54 0.46 10.82", "N 4.66 7.67 10.78", "Al 5.26 0.10 10.72", "Al 2.88 4.48 10.69", "Al 0.39 5.90 10.10", "N -3.29 6.20 10.08", "N -0.56 7.56 10.06", "Al -2.39 4.54 10.05", "Al 5.40 2.96 10.03", "N 4.59 4.66 10.02", "N 6.94 0.14 10.02", "N 9.67 1.56 9.99", "Al 2.88 1.46 9.99", "N 1.93 3.10 9.98", "Al 3.07 7.19 9.97", "Al 5.92 8.67 9.88", "N 8.47 3.91 8.29", "Al 9.36 2.21 8.28", "N 0.64 5.35 8.26", "N 5.76 2.43 8.24", "Al 6.66 0.75 8.24", "Al 1.54 3.67 8.22", "Al -0.79 8.04 8.21", "Al -3.51 6.59 8.21", "Al 4.31 5.13 8.18", "N 3.03 0.94 8.17", "N 3.40 6.78 8.16", "N -4.39 8.23 8.11", "Al -0.98 5.12 7.34", "N 0.45 2.42 7.34", "Al 6.85 3.67 7.34", "N 0.87 8.27 7.33", "Al 1.74 6.58 7.33", "Al 4.11 2.20 7.33", "N 8.29 0.97 7.33", "N 3.20 3.87 7.32", "N -1.87 6.79 7.32", "N 5.96 5.33 7.32", "Al 1.37 0.76 7.32", "Al 4.48 8.06 7.31"]}, "run_times": ["r²SCAN+rVV10 relaxation of the starting surface in our DFT code, with other functionals' single points (96 atoms): 544 s on 16 vCPUs (Intel Xeon).", "r²SCAN+rVV10 relaxations of a gas in our DFT code, with other functionals' single points, 5 runs (1 to 4 atoms): 29 to 1,851 s each on 8 vCPUs (AMD EPYC).", "relaxations with the treatment undone, on the learned potential PET-MAD-S (1.6): 17 s on 16 vCPUs (Intel Xeon 6975P-C).", "HSE06 single points in our DFT code, from r²SCAN+rVV10's states (96 atoms): 525 s on 32 vCPUs (AMD EPYC 9755).", "basin hopping on the learned potentials PET-MAD-XS and PET-MAD-S (1.6), 3 runs (100 atoms): 896 to 1,810 s each on 16 vCPUs (AMD EPYC, Intel Xeon).", "random changes to structures, with no calculation, 2 runs: 7 to 8 s each on 4 vCPUs (AMD EPYC).", "relaxations with a learned potential, and not DFT, 5 runs (100 atoms): 1 to 26 s each on one shared H100.", "r²SCAN+rVV10 relaxations of a coverage's candidates in our DFT code, with other functionals' single points, 3 runs (100 atoms): 987 to 2,655 s each on 16 vCPUs (AMD EPYC).", "r²SCAN+rVV10 relaxations of the surfaces that products leave behind, in our DFT code, with other functionals' single points (96 atoms): 1,741 s on 16 vCPUs (AMD EPYC).", "HSE06 single points in our DFT code, from r²SCAN+rVV10's states (100 atoms): 41 s on one H100."]}